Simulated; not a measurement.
{"film": "amorphous Ga–Zn oxide (Ga:Zn = 2:1)", "defect": "an added water molecule", "series": "Water molecules in amorphous Ga–Zn oxide (Ga:Zn = 2:1), from site to site", "method": "Plane-wave PAW DFT in our DFT code, at the one k-point (¼, ¼, ¼) and at the film's own fixed lattice. r²SCAN found the structures, with the middle of a smooth cutoff at 330 eV in the searches and then at 540 eV. HSE06, DD-PBE0 and HISS are single points at those structures, at 510 eV. DD-PBE0 has 1/ε∞ = 0.313 of exact exchange, by the film's calculated ε∞, and HISS is a double range-separated hybrid. An even number of electrons was relaxed without spin, and then tested for a lower magnetic state in r²SCAN, but not in the hybrids. \"HSE06, relaxed\" is no single point, but has each structure converged again in HSE06. At each charge DFT relaxed starting structures about the site. Where a first round of those gave a form of the wanted sort, with an even number of electrons, a learned potential proposed more. The lowest form of that sort was taken, which needn't be the lowest in the cell. Where hops were searched, it then settled, step by step, into any lower minimum that it reaches with its charge kept, either over less than 0.2 eV or, if that minimum is no hop away, by a way no higher than its lowest hop. The film wasn't annealed about it. Only the neutral molecule was searched, whole or split into two hydroxyls. For those, each H in turn was also tried on every O within 6 Å of the chosen one, so they needn't be neighbours. The first starts lay within about 3.5 Å of the chosen O, and were followed wherever they relaxed to. No dispersion correction was added, which would lower a molecule's energy in the film. Its turning and rattling are treated as harmonic vibrations, which is crude in a wide void. A formation energy counts from the free molecule at rest. The edges are from a 2×2×2 mesh through Γ. Electrons that spread over more than a quarter of the atoms are the band's, and give no value. Atoms' charges and spins, lengths and harmonic wavenumbers are r²SCAN's, the last with all but the defect's own atoms held. A free energy adds the ideal gases, those atoms' modes and an O₂'s spin states, less the chosen O's three modes for each O of the film that those atoms include or replace, and no other change in the film's vibrations or edges. To see whether the glass itself had relaxed, each of r²SCAN's forms was undone and relaxed, which can miss a gain. A form one hop away wasn't, and may include one. It's the end of a hop that was recorded, and others may end lower. In, Ga and Zn count as bonded to O, F or N within 2.65, 2.35 and 2.5 Å, and to Cl within 0.35 more. Two anions are bonded within 2.1 Å, or 2.3 with Cl. A metal's count of O leaves out an added O₂. Its bond to O is broken or made if it passes that length by 0.15 Å on both sides. Coordinates are in Å from the middle of the defect's anions, or from the O that has most of a lone hole, as are a form's distances to the chosen site and to other forms. The film's change leaves out any atom that is added or taken out, with its bonds.", "film's_making": "The film is modelled by 8 cubic, periodic and stoichiometric cells of 168 atoms, with no surface and no hydrogen of their own. A learned potential cooled each from a melt, at 10 K/ps from 1,900 to 700 K, at no pressure. r²SCAN relaxed the cells to zero pressure, though a cube keeps a shear stress of about 1 GPa, and aged them: it put a vacancy (neutral, and +2) or a proton at each O, or a hydride beside each metal atom, relaxed, undid that and relaxed again, and kept any form that was over 0.04 eV lower with no O–O or metal–metal bond. A wider search can still find lower ones. A sputtered or ALD film isn't made so, and its structure may differ.", "known_errors": "At 30 sites of ten such defects in three compositions, r²SCAN's search was repeated with up to twice the starts and other random shakes. Of their 55 forms, 51 kept their energy within 0.05 eV. The other four differed by 0.3 to 0.5 eV (20 to 35% of r²SCAN's mean gap), two each way, so a search can miss a lower form. In cells four times as large, relaxed again in r²SCAN at the lower cutoff and with no new search, 55 formation energies moved by 0.13 eV, and 39 levels by 0.12 (root mean squares; both about 9% of that gap). Those of charged added O, of two holes and of two trapped electrons moved by up to 0.5. At the same structures, 16 r²SCAN levels differed in VASP by 0.04 eV, and 47 formation energies by 0.08 (root mean squares; 3 and 6% of that gap).", "lab_check": "No energy or level of this defect in an amorphous film was compared with a measurement, so those and their trends with composition are unchecked. In crystals, the enthalpies of making Zn(OH)₂, GaOOH and In(OH)₃ from their metals' oxides and water vapour were compared with measured ones, at 298 K and with r²SCAN's harmonic modes. HSE06's were 20% off (0.14 eV for each H₂O; a root mean square), within our bar of 0.2 eV, DD-PBE0's 19%, HISS's 18% and r²SCAN's 6%. HSE06's changes between metals were off by 97% of the measured changes (0.2 eV), which misses our bar of 50%, mostly as it binds GaOOH's water too weakly. The other hybrids' were about as far off, and r²SCAN's by 25%.", "cell": {"atoms": "Ga48 Zn24 O96", "side_Å": 12.69, "film's_density_g/cm³": 5.08}, "site": "cell 3, site 163, an O that was chosen beside its cell's widest void", "cell's_gap_eV": {"r²SCAN": 1.63, "HSE06": 2.83, "DD-PBE0": 4.18, "HISS": 3.8, "HSE06, relaxed": 2.89}, "charges": [{"charge": "0", "starting_structures": "182", "it_is": "two hydroxyls", "its_anions": [{"atom": "O", "its_metals_(and_how_many_O_each_has)": "Zn at 1.98 Å (4 O), Zn at 2.31 Å (5 O)", "Bader_charge_e": -1.29}, {"atom": "O", "its_metals_(and_how_many_O_each_has)": "Ga at 1.91 Å (4 O), Zn at 1.98 Å (4 O)", "Bader_charge_e": -1.31}], "hydrogen": [{"nearest_O_Å": 0.996, "next_O_Å": 1.63, "between_those_O_Å": 2.61, "nearest_O's_metals": "Ga at 1.91 Å (4 O), Zn at 1.98 Å (4 O)", "other_H_Å": 1.793, "Bader_charge_e": 0.61}, {"nearest_O_Å": 0.975, "next_O_Å": 1.84, "between_those_O_Å": 2.74, "nearest_O's_metals": "Zn at 1.98 Å (4 O), Zn at 2.31 Å (5 O)", "other_H_Å": 1.793, "Bader_charge_e": 0.58}], "from_the_chosen_site_Å": 4.27, "film's_change": {"furthest_move": "O by 1.30 Å", "move_over_0.5_Å": "4 O, 1 Ga and 1 Zn", "bonds_broken": "4 Ga–O and 1 Zn–O", "bonds_made": "4 Ga–O and 2 Zn–O"}, "atoms_within_3.5_Å_xyz": "H 0.05 -0.30 0.16; O -0.60 0.88 -0.75; O 0.60 -0.88 0.75; H 0.29 0.91 -1.14; Zn -1.96 -0.46 -1.29; O 2.04 0.35 -1.23; Ga 0.32 -0.14 2.49; Zn -1.03 2.26 1.06; Ga 2.63 0.36 0.55; O -1.19 0.82 2.34; Zn 1.07 -1.02 -2.32; O -0.19 -2.32 -1.55; Zn 0.29 -2.78 0.31; O 1.89 0.88 2.23; O -3.24 0.13 0.08", "its_own_atoms'_wavenumbers_cm⁻¹": [3512, 3074, 1189, 1135, 1000, 647, 560, 426, 378, 293, 267, 199], "formation_energy_eV": {"r²SCAN": -0.75, "HSE06": -0.34, "DD-PBE0": -0.36, "HISS": -0.38, "HSE06, relaxed": -0.34}, "to_add_for_a_free_energy_eV": {"against": "0.01 bar of H₂O"}, "lowest_form_of_the_other_sort": {"it_is": "a whole molecule", "its_anions": [{"atom": "O", "its_metals_(and_how_many_O_each_has)": "Zn at 1.97 Å (5 O)", "Bader_charge_e": -1.3}], "hydrogen": [{"nearest_O_Å": 0.995, "next_O_Å": 1.64, "between_those_O_Å": 2.63, "nearest_O's_metals": "Zn at 1.97 Å (5 O)", "other_H_Å": 1.709, "Bader_charge_e": 0.62}, {"nearest_O_Å": 1.066, "next_O_Å": 1.41, "between_those_O_Å": 2.46, "nearest_O's_metals": "Zn at 1.97 Å (5 O)", "other_H_Å": 1.709, "Bader_charge_e": 0.64}], "from_the_chosen_site_Å": 4.67, "film's_change": {"furthest_move": "O by 1.27 Å", "move_over_0.5_Å": "4 O, 1 Zn and 1 Ga", "bonds_broken": "4 Ga–O and 3 Zn–O", "bonds_made": "4 Ga–O and 2 Zn–O"}, "its_own_atoms'_wavenumbers_cm⁻¹": [3081, 1986, 1547, 1215, 1020, 904, 416, 280, 258], "formation_energy_eV": {"r²SCAN": -0.75, "HSE06": -0.36, "DD-PBE0": -0.38, "HISS": -0.38, "HSE06, relaxed": -0.36}, "to_add_for_a_free_energy_eV": {"against": "0.01 bar of H₂O"}}}], "two_hydroxyls_over_the_whole_molecule_eV": {"r²SCAN": 0.0, "HSE06": 0.02, "DD-PBE0": 0.02, "HISS": 0.0, "HSE06, relaxed": 0.02}, "notes": ["At charge 0, the film doesn't go back once the defect is undone, but in r²SCAN stays 0.30 eV over where it began.", "In the form of the other sort, the film doesn't go back once the defect is undone, but in r²SCAN stays 0.30 eV over where it began."], "note_on_the_runs": "A run of rough relaxations has up to four, with the time of all and the steps of the longest.", "run_times": ["rough r²SCAN relaxations of a search, in our DFT code, 51 runs (168 to 171 atoms): 66 to 2,295 s each on 4 vCPUs (AMD EPYC, Intel Xeon).", "relaxations with a learned potential, and not DFT (171 atoms): 8 s on one shared H100.", "r²SCAN relaxation and single point, in our DFT code, 5 runs (168 to 171 atoms): 227 to 594 s each on 8 vCPUs (AMD EPYC, Intel Xeon).", "single points in HSE06, DD-PBE0, HISS, with the search for lower states, in our DFT code, 3 runs (168 to 171 atoms): 39 to 61 s each on one H100.", "HSE06 relaxation and single point, in our DFT code, 3 runs (168 to 171 atoms): 20 to 34 s each on one H100.", "r²SCAN force constants by finite differences, in our DFT code, 3 runs (168 to 171 atoms): 247 to 1,535 s each on 8 vCPUs (AMD EPYC, Intel Xeon).", "the molecule H₂O in each method, with its modes, in our DFT code (3 atoms): 268 s on 8 vCPUs (AMD EPYC).", "single points in r²SCAN, HSE06, DD-PBE0, HISS, with the search for lower states, in our DFT code (168 atoms): 125 s on one H100.", "single points in HSE06, with the search for lower states, in our DFT code (168 atoms): 35 s on one H100."]}